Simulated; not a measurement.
{"material": "amorphous Al₇₅Hf₁₅Sr₁₀ oxide", "nominal_atomic_percent": {"Al": 29.7, "Hf": 5.94, "O": 60.4, "Sr": 3.96}, "how_its_cells_were_made": "The learned potential PET-MAD-S 1.6 cooled 6 melts of about 101 atoms (starting temperature 3100 to 3600 K) at 68 to 80 K/ps, with its pressure corrected to DFT's, to 45% of their starting temperature, and then to 300 K in a few ps. VASP, in r²SCAN+rVV10 without spin, then relaxed each glass's atoms and volume at 0 K. Springs kept the hot anions from pairing. So fast a quench leaves more disorder than a real glass has, and the composition may really crystallise or unmix.", "cell": "Number 5 of 6. One cell's values scatter about the glass's.", "atoms_in_the_cell": {"Al": 30, "Hf": 6, "O": 61, "Sr": 4}, "structure": {"method": "A learned potential's quench, last relaxed in r²SCAN+rVV10 by our DFT code.", "cubic_cell_side_angstrom": 10.519, "positions_angstrom": {"Al": [[7.23, 5.55, 1.15], [2.98, 0.67, 8.36], [9.72, 3.85, 10.25], [7.59, 8.51, 9.85], [2.58, 8.45, 10.0], [10.37, 8.57, 0.62], [1.04, 6.58, 3.19], [10.38, 10.41, 3.1], [2.28, 1.47, 4.39], [0.61, 5.96, 8.19], [2.58, 4.3, 2.69], [4.71, 4.3, 10.5], [5.04, 9.48, 0.94], [0.89, 5.89, 0.52], [5.3, 7.72, 5.88], [3.17, 7.16, 7.36], [2.4, 9.43, 2.47], [4.14, 10.25, 6.25], [5.53, 1.38, 9.11], [0.88, 0.82, 9.95], [8.48, 5.58, 8.61], [7.88, 8.67, 2.34], [0.64, 2.42, 1.63], [0.6, 0.86, 6.78], [7.24, 3.21, 9.25], [8.85, 0.41, 8.93], [9.51, 6.11, 5.61], [0.81, 3.99, 5.43], [7.04, 6.19, 3.84], [5.54, 3.72, 3.58]], "Hf": [[5.58, 0.37, 3.79], [2.49, 3.62, 8.43], [5.61, 6.72, 8.91], [3.82, 1.77, 1.12], [5.21, 4.16, 6.91], [1.45, 8.61, 5.49]], "O": [[3.57, 8.44, 6.14], [6.27, 9.53, 2.31], [1.05, 2.17, 5.51], [2.27, 7.99, 3.57], [3.68, 7.57, 8.96], [0.76, 9.6, 1.75], [4.09, 4.61, 3.5], [1.55, 10.41, 3.92], [5.58, 6.97, 4.36], [3.48, 3.27, 6.77], [2.3, 10.1, 9.53], [5.3, 2.19, 2.66], [10.13, 2.11, 10.48], [8.07, 6.8, 5.05], [1.42, 4.89, 4.01], [9.46, 1.09, 7.42], [9.63, 4.4, 5.3], [6.74, 5.07, 8.19], [2.19, 2.53, 2.94], [0.4, 4.13, 1.13], [3.42, 8.6, 1.05], [5.62, 9.56, 5.38], [3.67, 2.06, 9.36], [5.88, 8.42, 10.3], [10.04, 1.54, 2.66], [1.15, 4.55, 7.1], [6.19, 2.59, 7.84], [1.06, 7.64, 10.18], [4.46, 6.15, 6.77], [7.66, 6.74, 9.74], [10.45, 6.97, 1.78], [8.97, 9.44, 3.44], [3.92, 0.97, 4.94], [1.81, 5.26, 9.44], [10.19, 10.1, 9.83], [7.51, 1.39, 9.6], [0.02, 9.84, 5.93], [9.51, 6.35, 7.37], [7.24, 1.2, 4.22], [8.07, 4.15, 0.43], [5.58, 5.72, 0.46], [5.12, 0.49, 0.14], [8.59, 8.86, 0.74], [1.47, 7.29, 7.22], [6.15, 3.85, 5.22], [4.27, 4.72, 8.87], [0.24, 7.12, 4.8], [8.82, 3.75, 8.59], [4.66, 0.27, 7.86], [2.18, 5.88, 1.85], [2.32, 0.01, 6.75], [1.39, 1.7, 8.36], [6.25, 7.79, 7.37], [3.45, 3.76, 1.04], [5.81, 2.96, 10.39], [7.42, 6.97, 2.26], [10.01, 5.59, 9.7], [1.86, 1.42, 0.78], [6.83, 4.7, 2.81], [3.84, 0.02, 2.38], [7.99, 9.47, 8.51]], "Sr": [[4.34, 6.76, 2.41], [8.18, 2.61, 6.0], [7.76, 1.91, 1.65], [8.15, 9.18, 6.11]]}}, "density": {"method": "The volume that VASP's r²SCAN+rVV10 gave after the learned potential's quench.", "known_error": "It was 4% from the measured density (root mean square) in 45 oxide glasses and dense films.", "g_per_cm3": 4.58}, "thermal_conductivity": {"method": "Calculated by the harmonic theory of Allen and Feldman, in r²SCAN+rVV10 without spin, by our plane-wave PAW DFT code. That relaxed the cell's atoms again at its volume, to 0.003 eV/Å, and found its force constants by perturbation theory, at 500 eV and Γ. They were interpolated to 4×4×4 wavevectors, with the long-ranged forces of the Born charges. A mode's diffusivity sums its couplings to the others by the heat flux, and we gave that sum's delta function a Gaussian's standard deviation of 1.4 meV, which is four spacings of the lower half of the modes. The modes have Bose–Einstein statistics, and the structure is frozen at every temperature. Anharmonicity, the long free paths of sound waves, any electrons' heat and a film's interfaces are left out.", "known_error": "It usually reads low, and it failed its check on films. For about 55 bulk oxide glasses at room temperature, it gave a median 0.8 of the measured value, and 0.65 to 1.1 for eight in ten. About a quarter of those were measured as diffusivities, which we multiplied by our own heat capacities. For 19 oxide and nitride films the median was 0.8 too, but that range was 0.5 to 1.6, and it predicted the changes between one laboratory's films no better than assuming none. In–Zn and In–Ga–Zn oxides read 0.45 to 0.75, and no oxide of Hf or Zr could be checked. Other temperatures are nearly unchecked, and the cold values can be much lower still, as Si₃N₄'s was at 100 K.", "at_300_k_w_per_m_k": 1.03, "along_x_y_and_z_at_300_k_w_per_m_k": [1.1, 1.03, 0.974], "by_temperature_w_per_m_k": {"100 K": 0.402, "150 K": 0.624, "200 K": 0.801, "250 K": 0.934, "300 K": 1.03, "400 K": 1.16, "500 K": 1.24, "600 K": 1.28}}, "dielectric_response": {"method": "Perturbation theory in r²SCAN+rVV10 by our DFT code, on a shifted 2×2×2 mesh, with the ions' part from the harmonic modes at Γ. One soft mode can dominate that part in a cell.", "known_error": "These weren't themselves checked against measurements. In 356 oxide cells both constants were a median 2% above those of a method in VASP, whose static constant erred by about 25% against measured oxides. That one was 1.6 to 1.8 times too high for five of nine films with much La or Zr, and only 0.4 to 0.6 of the four highest measured constants, those of Nb₂O₅, SrTa₂O₆, LaLuO₃ and a bismuth borate.", "electronic_dielectric_constant": 3.09, "static_dielectric_constant": 10.5, "mean_born_charges_e": {"Al": 2.78, "Hf": 4.32, "O": -1.96, "Sr": 2.56}}, "run_times": ["r²SCAN+rVV10 relaxation, perturbation theory with a field and Allen–Feldman sums in our DFT code (101 atoms): 502 s on 16 vCPUs (AMD EPYC)."]}